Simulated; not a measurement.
{"series": "Hf0.5Zr0.5O2 with n Ge on cation sites and n Ce on cation sites, in a cell of 32 formula units, stress-free", "what_changes": "the number n", "about": "These values are gathered from the members' own records, and the series may have further members that aren't given here. A pair of members is compared in the methods that have both. The methods disagree on it if two put it in opposite orders, each by more than any stated margin, and it's otherwise too close to tell if one is within that margin. Signs are counted likewise. A percentage is null where the mean size is within the margin. Agreement between methods doesn't show that they're right.", "quantities": [{"quantity": "the monoclinic (P2₁/c) phase's energy over the polar phase's, in meV per formula unit", "methods_and_checks": ["DFT, from structures that the learned potential PET-MAD proposed. Each semilocal functional has its own relaxations, and any other method is a single point on those of r²SCAN+rVV10. The nearest checks against measurements follow, for r²SCAN+rVV10. The tetragonal phase's energy over the monoclinic's at 0 K, against the heats of that change in hot HfO2 and ZrO2: 28% too high on 2 values (mark 30%); the change is 98% off. This missed our marks. Whether the dopants with which one lab found a high remanent polarisation (Y, La, Sr, Ba, Nd, Sm and Er) favour polar over monoclinic HfO2, at 6.25%, more than those with a low one (Al, Ga, In, Mg, Co and Ni): 42 of 42 pairs go the right way. This met our marks. The order within either group wasn't tested. Which way HfO2's phases move with more Y, Sr, Ba, Mg or Ce, against experiment: 5 of 6 go the right way. This met our marks. The wrong one is Mg's."], "members": [{"member": "n = 0 (Hf16Zr16O64)", "r²SCAN+rVV10": -38.9, "r²SCAN": -55.7, "PBEsol": -56.4, "LDA": -44.2, "HSE06": -65.6}, {"member": "n = 1 (Hf15Zr15GeCeO64)", "r²SCAN+rVV10": -28.0, "r²SCAN": -45.0, "PBEsol": -45.9, "LDA": -33.3, "HSE06": -58.2}, {"member": "n = 2 (Hf14Zr14Ge2Ce2O64)", "r²SCAN+rVV10": -21.2, "r²SCAN": -36.8, "PBEsol": -37.3, "LDA": -24.5, "HSE06": -50.8}], "agreement": {"margin": 2.0, "all methods": {"on_each_member's_sign": {"agree": 3, "disagree": 0}, "on_each_pair's_order": {"agree": 3, "disagree": 0}}, "r²SCAN against r²SCAN+rVV10": {"on_each_member's_sign": {"agree": 3, "disagree": 0}, "on_each_pair's_order": {"agree": 3, "disagree": 0}, "mean_difference": -16.5, "mean_absolute_difference_as_percent_of_the_mean_size": 56.1, "mean_absolute_difference_in_changes_between_members_as_percent_of_their_mean_size": 7.9}, "PBEsol against r²SCAN+rVV10": {"on_each_member's_sign": {"agree": 3, "disagree": 0}, "on_each_pair's_order": {"agree": 3, "disagree": 0}, "mean_difference": -17.2, "mean_absolute_difference_as_percent_of_the_mean_size": 58.5, "mean_absolute_difference_in_changes_between_members_as_percent_of_their_mean_size": 10.2}, "LDA against r²SCAN+rVV10": {"on_each_member's_sign": {"agree": 3, "disagree": 0}, "on_each_pair's_order": {"agree": 3, "disagree": 0}, "mean_difference": -4.63, "mean_absolute_difference_as_percent_of_the_mean_size": 15.8, "mean_absolute_difference_in_changes_between_members_as_percent_of_their_mean_size": 11.3}, "HSE06 against r²SCAN+rVV10": {"on_each_member's_sign": {"agree": 3, "disagree": 0}, "on_each_pair's_order": {"agree": 3, "disagree": 0}, "mean_difference": -28.8, "mean_absolute_difference_as_percent_of_the_mean_size": 98.2, "mean_absolute_difference_in_changes_between_members_as_percent_of_their_mean_size": 19.8}}}, {"quantity": "the tetragonal (P4₂/nmc) phase's energy over the polar phase's, in meV per formula unit", "methods_and_checks": ["DFT, from structures that the learned potential PET-MAD proposed. Each semilocal functional has its own relaxations, and any other method is a single point on those of r²SCAN+rVV10. The nearest checks against measurements follow, for r²SCAN+rVV10. The tetragonal phase's energy over the monoclinic's at 0 K, against the heats of that change in hot HfO2 and ZrO2: 28% too high on 2 values (mark 30%); the change is 98% off. This missed our marks. Whether the dopants with which one lab found a high remanent polarisation (Y, La, Sr, Ba, Nd, Sm and Er) favour polar over monoclinic HfO2, at 6.25%, more than those with a low one (Al, Ga, In, Mg, Co and Ni): 42 of 42 pairs go the right way. This met our marks. The order within either group wasn't tested. Which way HfO2's phases move with more Y, Sr, Ba, Mg or Ce, against experiment: 5 of 6 go the right way. This met our marks. The wrong one is Mg's."], "members": [{"member": "n = 0 (Hf16Zr16O64)", "r²SCAN+rVV10": 53.9, "r²SCAN": 56.4, "PBEsol": 50.5, "LDA": 39.2, "HSE06": 54.2}, {"member": "n = 1 (Hf15Zr15GeCeO64)", "r²SCAN+rVV10": 14.2, "r²SCAN": 17.0, "PBEsol": 14.2, "LDA": 0.4, "HSE06": 14.7}, {"member": "n = 2 (Hf14Zr14Ge2Ce2O64)", "r²SCAN+rVV10": -36.2, "r²SCAN": -30.9, "PBEsol": -33.7, "LDA": -51.5, "HSE06": -31.6}], "agreement": {"margin": 2.0, "all methods": {"on_each_member's_sign": {"agree": 2, "disagree": 0, "too_close_to_tell": 1}, "on_each_pair's_order": {"agree": 3, "disagree": 0}}, "r²SCAN against r²SCAN+rVV10": {"on_each_member's_sign": {"agree": 3, "disagree": 0}, "on_each_pair's_order": {"agree": 3, "disagree": 0}, "mean_difference": 3.53, "mean_absolute_difference_as_percent_of_the_mean_size": 10.2, "mean_absolute_difference_in_changes_between_members_as_percent_of_their_mean_size": 3.1}, "PBEsol against r²SCAN+rVV10": {"on_each_member's_sign": {"agree": 3, "disagree": 0}, "on_each_pair's_order": {"agree": 3, "disagree": 0}, "mean_difference": -0.3, "mean_absolute_difference_as_percent_of_the_mean_size": 5.7, "mean_absolute_difference_in_changes_between_members_as_percent_of_their_mean_size": 6.5}, "LDA against r²SCAN+rVV10": {"on_each_member's_sign": {"agree": 2, "disagree": 0, "too_close_to_tell": 1}, "on_each_pair's_order": {"agree": 3, "disagree": 0}, "mean_difference": -14.6, "mean_absolute_difference_as_percent_of_the_mean_size": 42.0, "mean_absolute_difference_in_changes_between_members_as_percent_of_their_mean_size": 1.7}, "HSE06 against r²SCAN+rVV10": {"on_each_member's_sign": {"agree": 3, "disagree": 0}, "on_each_pair's_order": {"agree": 3, "disagree": 0}, "mean_difference": 1.8, "mean_absolute_difference_as_percent_of_the_mean_size": 5.2, "mean_absolute_difference_in_changes_between_members_as_percent_of_their_mean_size": 4.8}}}, {"quantity": "the polar phase's gap, in eV", "methods_and_checks": ["DFT, from structures that the learned potential PET-MAD proposed. Each semilocal functional has its own relaxations, and any other method is a single point on those of r²SCAN+rVV10. The gap counts a defect's level. The nearest checks against measurements follow. The HSE06 gap, against a film of Hf0.5Zr0.5O2: 6% too high on 1 value (mark 10%). This met our marks."], "members": [{"member": "n = 0 (Hf16Zr16O64)", "r²SCAN+rVV10": 4.58, "r²SCAN": 4.58, "PBEsol": 4.03, "LDA": 4.05, "HSE06": 5.72}, {"member": "n = 1 (Hf15Zr15GeCeO64)", "r²SCAN+rVV10": 2.37, "r²SCAN": 2.32, "PBEsol": 2.09, "LDA": 2.15, "HSE06": 4.0}, {"member": "n = 2 (Hf14Zr14Ge2Ce2O64)", "r²SCAN+rVV10": 2.37, "r²SCAN": 2.34, "PBEsol": 2.09, "LDA": 2.13, "HSE06": 4.0}], "agreement": {"margin": 0.03, "all methods": {"on_each_member's_sign": {"agree": 3, "disagree": 0}, "on_each_pair's_order": {"agree": 2, "disagree": 0, "too_close_to_tell": 1}}, "r²SCAN against r²SCAN+rVV10": {"on_each_member's_sign": {"agree": 3, "disagree": 0}, "on_each_pair's_order": {"agree": 2, "disagree": 0, "too_close_to_tell": 1}, "mean_difference": -0.0267, "mean_absolute_difference_as_percent_of_the_mean_size": 0.9, "mean_absolute_difference_in_changes_between_members_as_percent_of_their_mean_size": 2.3}, "PBEsol against r²SCAN+rVV10": {"on_each_member's_sign": {"agree": 3, "disagree": 0}, "on_each_pair's_order": {"agree": 2, "disagree": 0, "too_close_to_tell": 1}, "mean_difference": -0.37, "mean_absolute_difference_as_percent_of_the_mean_size": 11.9, "mean_absolute_difference_in_changes_between_members_as_percent_of_their_mean_size": 12.2}, "LDA against r²SCAN+rVV10": {"on_each_member's_sign": {"agree": 3, "disagree": 0}, "on_each_pair's_order": {"agree": 2, "disagree": 0, "too_close_to_tell": 1}, "mean_difference": -0.33, "mean_absolute_difference_as_percent_of_the_mean_size": 10.6, "mean_absolute_difference_in_changes_between_members_as_percent_of_their_mean_size": 14.0}, "HSE06 against r²SCAN+rVV10": {"on_each_member's_sign": {"agree": 3, "disagree": 0}, "on_each_pair's_order": {"agree": 2, "disagree": 0, "too_close_to_tell": 1}, "mean_difference": 1.47, "mean_absolute_difference_as_percent_of_the_mean_size": 47.2, "mean_absolute_difference_in_changes_between_members_as_percent_of_their_mean_size": 22.2}}}, {"quantity": "the barrier to uniform reversal by the tetragonal structure, in meV per formula unit", "methods_and_checks": ["DFT, from structures that the learned potential PET-MAD proposed. Each semilocal functional has its own relaxations, and any other method is a single point on those of r²SCAN+rVV10. A barrier is its top over the starting state, so it leaves out the larger climb from any lower structure on the way. Barriers have no measured values. The nearest checks against measurements follow, for r²SCAN+rVV10. The steepest slope of a uniform reversal's energy against its polarisation, on the route where it's least, against the coercive fields along c of (111) HfO2 films with Ce, Y or Zr: 7.7 times as large on 5 values (mark 50%). This missed our marks. Films switch by nuclei and moving walls."], "members": [{"member": "n = 0 (Hf16Zr16O64)", "r²SCAN+rVV10": 62.2, "r²SCAN": 61.1, "PBEsol": 59.2, "LDA": 56.9, "HSE06": 59.4}, {"member": "n = 1 (Hf15Zr15GeCeO64)", "r²SCAN+rVV10": 33.6, "r²SCAN": 31.9, "PBEsol": 33.2, "LDA": 32.9, "HSE06": 28.5}, {"member": "n = 2 (Hf14Zr14Ge2Ce2O64)", "note": "Its own record lists a doubt. In r²SCAN, the reversed state of the route by the tetragonal structure relaxed to a structure nearer to the tetragonal phase. In r²SCAN+rVV10 the band by the tetragonal structure passes through a structure 28 meV per formula unit below both polar states. The barrier that is given counts from the start, and the climb out of that structure is larger. The free path reaches the same state as the route by the tetragonal structure over a lower top whose rows are also in step, so that band's barrier may be only an upper bound. The rest of the free path needn't be uniform, though.", "PBEsol": 13.7, "LDA": 13.5, "HSE06": 7.5}]}, {"quantity": "the barrier to uniform reversal across the cation planes, in meV per formula unit", "methods_and_checks": ["DFT, from structures that the learned potential PET-MAD proposed. Each semilocal functional has its own relaxations, and any other method is a single point on those of r²SCAN+rVV10. A barrier is its top over the starting state, so it leaves out the larger climb from any lower structure on the way. Barriers have no measured values. The nearest checks against measurements follow, for r²SCAN+rVV10. The steepest slope of a uniform reversal's energy against its polarisation, on the route where it's least, against the coercive fields along c of (111) HfO2 films with Ce, Y or Zr: 7.7 times as large on 5 values (mark 50%). This missed our marks. Films switch by nuclei and moving walls."], "members": [{"member": "n = 0 (Hf16Zr16O64)", "r²SCAN+rVV10": 148.2, "r²SCAN": 161.8, "PBEsol": 152.4, "LDA": 148.3, "HSE06": 181.5}, {"member": "n = 1 (Hf15Zr15GeCeO64)", "r²SCAN+rVV10": 148.9, "r²SCAN": 163.7, "PBEsol": 150.8, "LDA": 145.3, "HSE06": 183.3}, {"member": "n = 2 (Hf14Zr14Ge2Ce2O64)", "r²SCAN+rVV10": 145.7, "r²SCAN": 162.1, "PBEsol": 145.8, "LDA": 139.0, "HSE06": 181.5}], "agreement": {"margin": 2.0, "all methods": {"on_each_member's_sign": {"agree": 3, "disagree": 0}, "on_each_pair's_order": {"agree": 0, "disagree": 0, "too_close_to_tell": 3}}, "r²SCAN against r²SCAN+rVV10": {"on_each_member's_sign": {"agree": 3, "disagree": 0}, "on_each_pair's_order": {"agree": 0, "disagree": 0, "too_close_to_tell": 3}, "mean_difference": 14.9, "mean_absolute_difference_as_percent_of_the_mean_size": 10.1, "mean_absolute_difference_in_changes_between_members_as_percent_of_their_mean_size": 87.5}, "PBEsol against r²SCAN+rVV10": {"on_each_member's_sign": {"agree": 3, "disagree": 0}, "on_each_pair's_order": {"agree": 2, "disagree": 0, "too_close_to_tell": 1}, "mean_difference": 2.07, "mean_absolute_difference_as_percent_of_the_mean_size": 1.4, "mean_absolute_difference_in_changes_between_members_as_percent_of_their_mean_size": 128.1}, "LDA against r²SCAN+rVV10": {"on_each_member's_sign": {"agree": 3, "disagree": 0}, "on_each_pair's_order": {"agree": 2, "disagree": 0, "too_close_to_tell": 1}, "mean_difference": -3.4, "mean_absolute_difference_as_percent_of_the_mean_size": 2.3, "mean_absolute_difference_in_changes_between_members_as_percent_of_their_mean_size": 212.5}, "HSE06 against r²SCAN+rVV10": {"on_each_member's_sign": {"agree": 3, "disagree": 0}, "on_each_pair's_order": {"agree": 0, "disagree": 0, "too_close_to_tell": 3}, "mean_difference": 34.5, "mean_absolute_difference_as_percent_of_the_mean_size": 23.4, "mean_absolute_difference_in_changes_between_members_as_percent_of_their_mean_size": 78.1}}}, {"quantity": "the barrier on the lowest free path found, in meV per formula unit", "methods_and_checks": ["DFT, from structures that the learned potential PET-MAD proposed. Each semilocal functional has its own relaxations, and any other method is a single point on those of r²SCAN+rVV10. A barrier is its top over the starting state, so it leaves out the larger climb from any lower structure on the way. On a free path the rows of atoms needn't reverse in step, so its barrier depends on the cell's size. The main method is r²SCAN+rVV10. The other methods have only the saddle that is highest in the main one. Barriers have no measured values. The nearest checks against measurements follow, for r²SCAN+rVV10. The steepest slope of a uniform reversal's energy against its polarisation, on the route where it's least, against the coercive fields along c of (111) HfO2 films with Ce, Y or Zr: 7.7 times as large on 5 values (mark 50%). This missed our marks. Films switch by nuclei and moving walls."], "members": [{"member": "n = 0 (Hf16Zr16O64)", "r²SCAN+rVV10": 56.8, "r²SCAN": 61.4, "PBEsol": 56.3, "LDA": 55.9}, {"member": "n = 1 (Hf15Zr15GeCeO64)", "r²SCAN+rVV10": 29.3, "r²SCAN": 27.6, "PBEsol": 29.4, "LDA": 27.9, "HSE06": 24.9}, {"member": "n = 2 (Hf14Zr14Ge2Ce2O64)", "note": "Its rows are in step at its top. Its own record lists a doubt. In PET-MAD the free path passes through a structure 24 meV per formula unit below both polar states. The barrier that is given counts from the start, and the climb out of that structure is larger.", "r²SCAN+rVV10": 6.5, "r²SCAN": 5.7, "PBEsol": 7.4, "LDA": 5.9, "HSE06": 4.8}]}, {"quantity": "the polarisation that reverses by the tetragonal structure, in μC/cm²", "methods_and_checks": ["DFT, from structures that the learned potential PET-MAD proposed. Each semilocal functional has its own relaxations, and any other method is a single point on those of r²SCAN+rVV10. The nearest checks against measurements follow, for r²SCAN+rVV10. The polarisation by the tetragonal route, against spontaneous ones inferred from Y-doped HfO2 films: 12% off on 3 values (mark 20%). This met our marks. That polarisation, against √3 times the remanent one of (111) HfO2 films with Ce, Y or Zr: 2.1 times as large on 5 values (mark 20%); the changes are 46% off; 2 of 2 go the right way. This missed our marks. A remanent value counts only the part of a film that is polar and switches."], "members": [{"member": "n = 0 (Hf16Zr16O64)", "r²SCAN+rVV10": 53.8, "r²SCAN": 52.0, "PBEsol": 54.5, "LDA": 56.7}, {"member": "n = 1 (Hf15Zr15GeCeO64)", "r²SCAN+rVV10": 48.4, "r²SCAN": 46.3, "PBEsol": 49.1, "LDA": 51.5}, {"member": "n = 2 (Hf14Zr14Ge2Ce2O64)", "note": "Its own record lists a doubt. In r²SCAN, the reversed state of the route by the tetragonal structure relaxed to a structure nearer to the tetragonal phase.", "r²SCAN+rVV10": 41.3, "PBEsol": 42.5, "LDA": 45.1}], "agreement": {"margin": 0.3, "all methods": {"on_each_member's_sign": {"agree": 3, "disagree": 0}, "on_each_pair's_order": {"agree": 3, "disagree": 0}}, "PBEsol against r²SCAN+rVV10": {"on_each_member's_sign": {"agree": 3, "disagree": 0}, "on_each_pair's_order": {"agree": 3, "disagree": 0}, "mean_difference": 0.867, "mean_absolute_difference_as_percent_of_the_mean_size": 1.8, "mean_absolute_difference_in_changes_between_members_as_percent_of_their_mean_size": 4.0}, "LDA against r²SCAN+rVV10": {"on_each_member's_sign": {"agree": 3, "disagree": 0}, "on_each_pair's_order": {"agree": 3, "disagree": 0}, "mean_difference": 3.27, "mean_absolute_difference_as_percent_of_the_mean_size": 6.8, "mean_absolute_difference_in_changes_between_members_as_percent_of_their_mean_size": 7.2}, "r²SCAN against r²SCAN+rVV10": {"on_each_member's_sign": {"agree": 2, "disagree": 0}, "on_each_pair's_order": {"agree": 1, "disagree": 0}, "mean_difference": -1.95, "mean_absolute_difference_as_percent_of_the_mean_size": 3.8, "mean_absolute_difference_in_changes_between_members_as_percent_of_their_mean_size": 5.6}}}, {"quantity": "the polarisation that reverses across the cation planes, in μC/cm²", "methods_and_checks": ["DFT, from structures that the learned potential PET-MAD proposed. Each semilocal functional has its own relaxations, and any other method is a single point on those of r²SCAN+rVV10. The nearest checks against measurements follow, for r²SCAN+rVV10. The polarisation by the tetragonal route, against spontaneous ones inferred from Y-doped HfO2 films: 12% off on 3 values (mark 20%). This met our marks. That polarisation, against √3 times the remanent one of (111) HfO2 films with Ce, Y or Zr: 2.1 times as large on 5 values (mark 20%); the changes are 46% off; 2 of 2 go the right way. This missed our marks. A remanent value counts only the part of a film that is polar and switches."], "members": [{"member": "n = 0 (Hf16Zr16O64)", "r²SCAN+rVV10": 67.3, "r²SCAN": 68.5, "PBEsol": 67.0, "LDA": 66.7}, {"member": "n = 1 (Hf15Zr15GeCeO64)", "r²SCAN+rVV10": 71.9, "r²SCAN": 73.5, "PBEsol": 71.7, "LDA": 71.3}, {"member": "n = 2 (Hf14Zr14Ge2Ce2O64)", "r²SCAN+rVV10": 77.2, "r²SCAN": 79.1, "PBEsol": 76.6, "LDA": 76.2}], "agreement": {"margin": 0.3, "all methods": {"on_each_member's_sign": {"agree": 3, "disagree": 0}, "on_each_pair's_order": {"agree": 3, "disagree": 0}}, "r²SCAN against r²SCAN+rVV10": {"on_each_member's_sign": {"agree": 3, "disagree": 0}, "on_each_pair's_order": {"agree": 3, "disagree": 0}, "mean_difference": 1.57, "mean_absolute_difference_as_percent_of_the_mean_size": 2.2, "mean_absolute_difference_in_changes_between_members_as_percent_of_their_mean_size": 7.1}, "PBEsol against r²SCAN+rVV10": {"on_each_member's_sign": {"agree": 3, "disagree": 0}, "on_each_pair's_order": {"agree": 3, "disagree": 0}, "mean_difference": -0.367, "mean_absolute_difference_as_percent_of_the_mean_size": 0.5, "mean_absolute_difference_in_changes_between_members_as_percent_of_their_mean_size": 4.0}, "LDA against r²SCAN+rVV10": {"on_each_member's_sign": {"agree": 3, "disagree": 0}, "on_each_pair's_order": {"agree": 3, "disagree": 0}, "mean_difference": -0.733, "mean_absolute_difference_as_percent_of_the_mean_size": 1.0, "mean_absolute_difference_in_changes_between_members_as_percent_of_their_mean_size": 4.0}}}]}